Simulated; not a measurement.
{"step": "AlH3Cl* + WO2Cl* → WHO2Cl* + AlH2Cl*", "face": "W(110)", "about": "Part of a network of reactions for the thermal atomic layer deposition of W on itself. The slab was cut from the crystal at rev-vdW-DF2's lattice (a = 3.172 Å), and is 6.7 Å thick, with its lowest 50% of atoms held. In rev-vdW-DF2's tests of this slab with Cl, CO and an adatom, a finer k-mesh than the energies' moved an energy of adsorption by up to 0.04 eV (2.1%), a wider cell (where the site was the same) by 0.010 eV (0.5%), and more held layers by 0.02 eV (0.8%), where the percentages are of those energies' mean size.", "method": "Plane-wave PAW DFT in our DFT code. rev-vdW-DF2 made the structures and vibrations, from starts that learned potentials proposed, and r²SCAN+rVV10, optB88-vdW and RPBE are single points on those structures. optB88-vdW is close kin to rev-vdW-DF2, so their agreement shows little, and RPBE has no dispersion, so it binds large fragments too weakly. A star marks what is adsorbed. Each fragment is alone in its cell on a clean face, where a film that grows is crowded and rough. Energies are electronic, with no zero-point energy unless they say so. The slab is W64, with its lowest 32 atoms held, in a cell of 1.14 nm² by 25 Å, with a dipole correction. Its k-mesh is 3×3 for structures and 3×3 for energies, which are extrapolated from a Gaussian smearing of 0.2 eV. Each energy had a search for lower electronic states. rev-vdW-DF2's also tested for a magnet, and the other methods have spin only where it found one. Wavenumbers are with the slab held still, so by the reduced mass the stretch of a bond to one of its atoms is too low, by up to about half where that atom is much the lighter. Reactants and products are each at their lowest found, and apart, from runs that aren't among those timed here. Atoms count as bonded within 1.22 times the sum of their covalent radii plus 0.1 Å, and hollows of different stacking aren't told apart.", "search": "The learned potential PET-MAD began 36 scans and 80 guesses with the bonds half made, and refined the lowest, which it also tried at 24 other places. Another learned potential climbed from 32 copies of the lowest tops. DFT tried 1 of the lowest paths, and a lower one may exist. Moves between sites and conformers are taken to be faster than the step. One calculator jumped between all these structures, which is the likely cause of any warning on its trajectory's energy.", "known_errors": ["Against 15 barriers of small molecules on Ru, Rh, Ir and NiAl, derived from measurements (three are those of functionals that match molecular beams, one of them RPBE), the mean absolute error was 0.41 eV (46% of the mean size) in rev-vdW-DF2, 0.50 (55%) in r²SCAN+rVV10, 0.35 (39%) in optB88-vdW and 0.16 (18%) in RPBE. On average rev-vdW-DF2 put the 7 from the gas 0.56 eV (77%) too low, the 5 splittings on the surface 0.29 eV (31%) too low and the 3 recombinations 0.28 eV (22%) too high. In rev-vdW-DF2, 29 differences between them of over 0.2 eV (0.87 on average) were 58% off, and 86% had the right sign. So rev-vdW-DF2 missed our pass mark (0.2 eV and 25%, with differences under 50% off and 85% right in sign). RPBE met it. Trends between faces are barely tested. No measured case had a halogen, a precursor or a large ligand, or was on Mo or a silicide.", "In all 26 whole reactions that were checked against tabulated enthalpies (of metal halides, carbonyls and RuO₄), all four methods put the way from the gaseous precursor to the film too far uphill, by a mean 1.6 to 1.9 eV a molecule (47% to 57% of the mean size). Their spread doesn't show this error, and how it's shared among the steps is unknown.", "A random 162 steps were searched again on PET-MAD alone, about three times as hard and from another seed. In rev-vdW-DF2 its top was over 0.1 eV lower (about 14% of a typical barrier) in 24, and that much higher in 11. Only 10 of the lower ones were converged saddles that lead to the products, and those were at most 0.5 eV lower.", "As a test of the program alone, VASP made r²SCAN+rVV10 single points on the same structures for 1099 steps of smaller fragments without spin. Its barriers differed from our DFT code's by a mean 0.004 eV (0.6% of their mean size), and by at most 0.03."], "outcome": "The top is a saddle that was converged on DFT's forces, with a negative curvature along its mode. DFT relaxations from its two sides gave the structures before and after it. Those could stop at 0.05 eV/Å, so either may be a shelf and no true minimum.", "top_above_the_reactants_eV": {"rev-vdW-DF2": 0.49, "r²SCAN+rVV10": 0.6, "optB88-vdW": 0.48, "RPBE": 0.45, "range": "0.15 eV, 30% of their mean size (0.12 eV without RPBE)"}, "reaction_energy_eV": {"rev-vdW-DF2": 0.23, "r²SCAN+rVV10": 0.32, "optB88-vdW": 0.27, "RPBE": 0.33, "range": "0.10 eV, 35% of their mean size (0.09 eV without RPBE)", "signs": "agree"}, "rates": {"about": "By transition-state theory, at kT/h over the highest in free energy of the top and the two sides, with no tunnelling, diffusion or count of equivalent paths. Where two fragments meet, a constant is per site, and is to be multiplied by both coverages. The adsorbate's atoms vibrate harmonically on a rigid slab, with imaginary modes and those under 50 cm⁻¹ raised to that, which understates the entropy of what is loosely bound.", "°C": [200, 300, 400], "forward": {"rev-vdW-DF2_zero_point_change_to_the_top_eV": 0.0, "rev-vdW-DF2_prefactor_over_the_top_at_300_°C_per_s": "1.6e+12", "log10_rate_constant_per_s": {"rev-vdW-DF2": [7.0, 7.9, 8.5], "r²SCAN+rVV10": [5.9, 7.0, 7.8], "optB88-vdW": [7.1, 8.0, 8.6], "RPBE": [7.5, 8.3, 8.9], "range": [1.6, 1.3, 1.1], "range_without_RPBE": [1.2, 1.0, 0.8]}}, "backward": {"rev-vdW-DF2_zero_point_change_to_the_top_eV": 0.01, "rev-vdW-DF2_prefactor_over_the_top_at_300_°C_per_s": "3.5e+12", "log10_rate_constant_per_s": {"rev-vdW-DF2": [9.7, 10.2, 10.5], "r²SCAN+rVV10": [9.6, 10.1, 10.5], "optB88-vdW": [10.2, 10.6, 10.9], "RPBE": [11.2, 11.4, 11.6], "range": [1.6, 1.3, 1.1], "range_without_RPBE": [0.6, 0.5, 0.4]}}}, "in_rev-vdW-DF2": {"apart": {"AlH3Cl*": "Al to 3 W; H to 1 W (×3)", "WO2Cl*": "W to 4 W; O to 1 W; O to 3 W", "AlH2Cl*": "Al to 3 W; H to 1 W (×2)", "WHO2Cl*": "W to 4 W; Cl to 1 W; H to 1 W; O to 1 W (×2)"}, "along_the_path": {"before": {"eV_against_the_top_on_the_structures_mesh": -0.4, "parting_Al1–H3_Å": 1.82, "forming_H3–W6_Å": 2.71, "bonded": "Al to 3 W; H to 1 W (×3); W to 4 W; O to 1 W (×2)"}, "top": {"eV_against_the_top_on_the_structures_mesh": 0.0, "parting_Al1–H3_Å": 2.98, "forming_H3–W6_Å": 2.11, "bonded": "Al to 3 W; H to 1 W (×3); W to 4 W; O to 1 W (×2)"}, "after": {"eV_against_the_top_on_the_structures_mesh": -0.12, "parting_Al1–H3_Å": 3.73, "forming_H3–W6_Å": 2.07, "bonded": "Al to 3 W; H to 1 W (×3); W to 4 W; O to 1 W (×2)"}}, "at_the_top": {"bonds_to_the_slab_Å": {"Al1–W(s)": [2.6, 2.6, 3.31], "H3–W(s)": [1.84], "H4–W(s)": [1.81], "H5–W(s)": [1.82], "W6–W(s)": [2.59, 2.85, 2.92, 3.14], "O8–W(s)": [1.96], "O9–W(s)": [1.97]}, "own_bonds_Å": {"Al1–Cl2": 2.09, "Al1–H4": 1.82, "Al1–H5": 1.83, "H3–W6": 2.11, "W6–Cl7": 2.28, "W6–O8": 1.88, "W6–O9": 1.88}, "bader_charge_e": "not given, as its basins were doubtful", "work_function_eV": {"clean": 5.02, "with_it": 5.5}, "d_band_centre_of_the_bonded_atoms_when_clean_eV": 0.0, "largest_move_of_a_slab_atom_Å": 0.24, "wavenumbers_cm-1": "53i 56 62 65 80 89 103 158 200 204 210 265 369 376 424 490 520 571 603 643 649 802 894 925 1465 1579 1596", "structure_Å": "Al1 0.00 0.00 2.21; Cl2 -0.19 -0.09 4.30; H3 2.70 1.25 1.94; H4 0.87 -1.55 1.80; H5 -0.50 1.73 1.85; W6 4.54 0.25 2.19; Cl7 4.86 1.76 3.87; O8 3.35 -1.20 2.06; O9 6.01 -0.91 2.18; W(s) 0.59 -1.27 0.03; W(s) -0.29 1.43 0.06; W(s) -2.13 -1.19 -0.01; W(s) 2.48 1.41 0.12; W(s) 3.32 -1.26 0.11; W(s) 6.17 -1.18 0.23; W(s) 5.21 1.43 -0.02"}}, "run_times": ["a search for a fragment's poses with the learned potential PET-MAD (69 atoms): 126 s on 16 vCPUs (AMD EPYC).", "a search for a step's saddles with the learned potential PET-MAD (73 atoms): 2,470 s on 16 vCPUs (AMD EPYC).", "rev-vdW-DF2 search for a saddle and its ends in our DFT code, with the learned potential PET-MAD choosing the steps (73 atoms): 1,686 s on 16 vCPUs (Intel Xeon).", "rev-vdW-DF2 relaxation of a slab in our DFT code (64 atoms): 78 s on 16 vCPUs (Intel Xeon).", "rev-vdW-DF2 single point on a slab in our DFT code, with a search for lower electronic states, 3 runs (64 to 73 atoms): 122 to 322 s each on 16 vCPUs (AMD EPYC, Intel Xeon).", "r²SCAN+rVV10 single point on a slab in our DFT code, with a search for lower electronic states, 2 runs (64 to 73 atoms): 151 to 310 s each on 16 vCPUs (AMD EPYC, Intel Xeon).", "optB88-vdW single point on a slab in our DFT code, with a search for lower electronic states, 2 runs (64 to 73 atoms): 45 to 47 s each on 16 vCPUs (AMD EPYC).", "RPBE single point on a slab in our DFT code, with a search for lower electronic states, 2 runs (64 to 73 atoms): 29 to 54 s each on 16 vCPUs (AMD EPYC, Intel Xeon).", "searches for saddles and their ends with a learned potential, and not DFT (73 atoms): 21 s on one shared H100.", "rev-vdW-DF2 force constants of an adsorbate by finite differences in our DFT code, 2 runs (73 atoms): 1,106 to 1,649 s each on 16 vCPUs (Intel Xeon)."]}